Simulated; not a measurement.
{"formula": "Ni2IrGa", "space_group": "P4/mmm", "property": "magnetocrystalline anisotropy and orbital moments", "method": {"name": "r²SCAN with spin–orbit coupling, in the projected form, by second variation, summed by tetrahedra, without the spins' canting", "program": "dft", "known_error": "On 20 ferromagnetic metals in our tests, given their measured structures and orders, it had the measured easy direction for 16 and the anisotropy constant within a factor of two for 10, but another order can reverse its sign. r²SCAN has no unique form for spins that can tilt. On 60 random magnets with small cells, in the DFT code but with smearing, older PAW data and coarser k-meshes, the spin–orbit part in its multicollinear form, which we trust less, differed from the projected form's by a median of 21%, and had the other sign for 6."}, "notes": ["The anisotropy field is 2K/M, the magnetic hardness is √(K/μ₀M²), and the bound on the energy product is for a coercivity as large as that field.", "With so heavy an element, second variation can be a third off a self-consistent result.", "The anisotropy is for 0 K, and includes the dipolar energy. We haven't tested the orbital moments against measurements.", "The remaining notes are on the crystal's structure and ground state.", "r²SCAN can give a metal moments that are too large, or that the real one lacks, and can choose the wrong order."], "caution": "The crystal's structure or ground state is in some doubt; see the notes after the results.", "values": {"anisotropy_constant_MJ_per_m3": 2.07, "anisotropy_energy_meV_per_magnetic_atom": 0.32, "easy_axis": "c", "direction_is_clear_of_the_k_point_error": true, "anisotropy_field_T": 20, "magnetic_hardness_parameter": 6.32, "bound_on_the_energy_product_kJ_per_m3": 13, "spin_magnetisation_T": 0.26, "orbital_moments_μB": {"spins along c": {"Ni": 0.028, "Ir": 0.055}, "spins along a": {"Ni": 0.01, "Ir": 0.022}}}, "structure": {"cell": {"a": 3.611, "c": 3.759}, "sites": [["Ni", "2e", 0, 0.5, 0.5], ["Ir", "1a", 0, 0, 0], ["Ga", "1c", 0.5, 0.5, 0]], "relaxed_in": "r²SCAN", "starting_structure": "a calculated one from the Alexandria database"}, "ground_state": {"method": "r²SCAN", "program": "dft", "energy_above_hull_meV_per_atom": 23, "magnetic_order": "ferromagnetic", "kind_of_order_is_decided_in_this_method": false}, "notes_on_the_results": {"notes": ["Spin–orbit coupling is added to the collinear state by second variation. In r²SCAN the spin moments within atomic spheres are Ni 0.51, Ir 0.17 μB.", "The easy axis is c. Spins at right angles to it, along a, cost 0.316 meV per magnetic atom more, so K = 2.07 MJ/m³, to within about 0.15 from the k-points and how they are summed.", "In meV per magnetic atom, the energy along a less that along c is made of +0.359 from spin–orbit coupling in second variation with smearing, −0.041 from removing the smearing and −0.001 from the dipolar fields between the atoms (without a sample's shape). Half the change in each element's spin–orbit energy is Ni −0.135, Ir +0.533, Ga −0.003. That splits what two elements cause together equally between them, and would add up to the first part if second order were exact.", "Orbital moments are means over a site's atoms, projected on orthogonalised (Löwdin) atomic orbitals, in second variation, and positive where parallel to the atom's spin.", "The dipolar part is summed over the spin density of the run without spin–orbit coupling. It leaves out each atom's field on itself, taking an atom to be all the points that lie nearest to it.", "In its projected form, r²SCAN sees the spin density only along the direction that is being tested, so a tilt of the spins away from that direction has no exchange field. Symmetry lets the spins cant when they lie along some of these directions. The projected form leaves out the energy of that canting, which can exceed the whole anisotropy, and reverse its sign.", "The finest k-mesh has 23,328 points. The directions' energies are summed on it by tetrahedra, which have no smearing but converge more slowly with the k-mesh. The density, the spin and orbital moments and the elements' shares have a Gaussian smearing of 0.1 eV. The PAW data and the cutoff, of 627 eV, are the defaults of the DFT code.", "The remaining notes are on the crystal's structure and ground state.", "The magnetic order is undecided, since the lowest states are too close to rank with confidence."]}, "run_times": {"this_property": ["r²SCAN single point (4 atoms, 864 k-points, spin-polarised): 21 s on 4 vCPUs (Intel Xeon).", "NumPy and SciPy, dipolar sum over the spin density: 2 s on 4 vCPUs (Intel Xeon).", "r²SCAN single point with force-theorem magnetic anisotropy, continued from the converged state, 2 runs (4 atoms, 864 k-points, spin-polarised): 2.0 min (6,912-point k-mesh for the non-self-consistent bands) and 3.7 min (23,328-point k-mesh for the non-self-consistent bands) on 4 vCPUs (Intel Xeon).", "Together these used 24 vCPU-minutes."]}}